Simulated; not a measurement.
{"formula": "Mg3Rh2Cu", "space_group": "P4/mmm", "property": "relaxed structure and formation energy", "method": {"name": "r²SCAN", "program": "dft", "known_error": "On alloys and other crystals with few anions or none in our tests, it missed measured formation enthalpies by 0.05 eV per atom and volumes by 1.5% on average. Its competing phases and elements may have used any of our builds. Put on one zero, their energies agreed within 0.13 meV per atom in nine of ten, but about one magnetic run in fifty ended in another state."}, "notes": ["A learned potential took the relaxation's first steps, and DFT finished it. No distortion of lower symmetry was looked for, except any that an order of spins or orbitals brings, so the crystal may be unstable against one.", "The hull is built from a list of measured and predicted phases of these elements, in the same method. Most of those were relaxed by a learned potential and then loosely by DFT, which in a few left the potential's cell as it was.", "In our tests the cohesive energies of 22 transition metals missed by 0.4 eV per atom on average, and a compound carries its elements' errors in proportion.", "The states at the Fermi level are averaged over about 0.1 eV.", "A label such as Mg1 counts that element's sites, in the structure's order.", "The formation energy is relative to hcp Mg, fcc Rh and fcc Cu."], "structure": {"cell": {"a": 3.15, "c": 8.983}, "sites": [["Mg", "1a", 0, 0, 0], ["Mg", "2g", 0, 0, 0.3279], ["Rh", "2h", 0.5, 0.5, 0.1723], ["Cu", "1d", 0.5, 0.5, 0.5]], "relaxed_in": "r²SCAN", "before_relaxation": {"source": "a calculated one from the Open Quantum Materials Database", "space_group": "P4/mmm", "cell": {"a": 3.189, "c": 9.075}, "sites": [["Mg", "1a", 0, 0, 0], ["Mg", "2g", 0, 0, 0.3269], ["Rh", "2h", 0.5, 0.5, 0.1729], ["Cu", "1d", 0.5, 0.5, 0.5]]}}, "values": {"formation_energy_eV_per_atom": -0.372, "energy_above_hull_meV_per_atom": 29, "cohesive_energy_eV_per_atom": 3.69, "band_gap_eV": 0.0, "states_at_fermi_level_per_eV_per_atom": 0.32, "unenhanced_sommerfeld_coefficient_mJ_per_K2_per_mol_of_atoms": 0.76, "density_g_per_cm3": 6.37, "volume_Å3_per_atom": 14.86, "magnetic_order": "none", "dimensions_of_bonding": 3, "is_polar": false, "nearest_neighbours_Å": {"Mg–Rh": 2.63, "Mg–Cu": 2.71}, "neighbours": {"Mg1": "8 Rh at 2.71 Å and 6 Mg (2 at 2.95 and 4 at 3.15 Å)", "Mg2": "4 Rh at 2.63 Å, 4 Cu at 2.71 Å and 6 Mg (1 at 2.95, 1 at 3.09 and 4 at 3.15 Å)", "Rh": "8 Mg (4 at 2.63 and 4 at 2.71 Å), 1 Cu at 2.94 Å and 5 Rh (1 at 3.10 and 4 at 3.15 Å)", "Cu": "8 Mg at 2.71 Å, 2 Rh at 2.94 Å and 4 Cu at 3.15 Å"}, "lowest_mixture_of_other_formulas": [{"formula": "Mg4Rh3Cu", "space_group": "I4/mmm", "share_of_atoms": 0.8, "formation_energy_eV_per_atom": -0.419, "structure_is_from": "Alexandria"}, {"formula": "Mg2Rh", "space_group": "I4/mmm", "share_of_atoms": 0.1, "formation_energy_eV_per_atom": -0.429, "structure_is_from": "the Materials Project"}, {"formula": "MgCu2", "space_group": "Fd-3m", "share_of_atoms": 0.1, "formation_energy_eV_per_atom": -0.126, "structure_is_from": "the Materials Project"}], "energy_above_that_mixture_meV_per_atom": 19}, "notes_on_the_results": {"notes": ["The crystal lies 29 meV per atom above another structure of this formula, one from Alexandria in space group Cmmm. That structure has a formation energy of −0.401 eV per atom and 14.8 Å³ per atom, and is listed with 6 atoms in its primitive cell. On its own mesh of k-points, that structure's gap is zero in r²SCAN.", "No lower state came from starting with parallel spins."]}, "run_times": {"relaxation_and_ground_state": ["The learned potential PET-MAD, first guess at the structure, which DFT may not use (6 atoms): 11 s on 4 vCPUs (AMD EPYC).", "r²SCAN single point, 5 runs (6 atoms): from 6 s (384 k-points, light settings) to 10 s (968 k-points) on 4 vCPUs (AMD EPYC), summing to 40 s.", "r²SCAN relaxation (6 atoms, 432 k-points, 5 steps): 12 s on 4 vCPUs (AMD EPYC).", "r²SCAN single point with band energies (6 atoms, 486 k-points, bands at 234 k-points): 15 s on 4 vCPUs (AMD EPYC).", "Together these used 5.2 vCPU-minutes."]}}